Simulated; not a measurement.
{"formula": "Sr2TiO3F2", "space_group": "P4/nmm", "property": "effective masses", "method": {"name": "r²SCAN without spin–orbit coupling or phonons, as the bare bands' conductivity masses, averaged over each edge's carriers at 300 K", "program": "The DFT code and BoltzTraP2 26.3.1", "known_error": "In our tests against HSE06 with spin–orbit coupling, r²SCAN's mean masses were 8% off for the electrons of 12 semiconductors and 13% off for the holes of nine, which were mostly too light."}, "notes": ["A carrier's mass is the harmonic mean over directions.", "The distance to the next band is the least at one k-point, among the states within 0.1 eV of the edge.", "Values are capped at 50 mₑ. A heavier mass is only rough, and the interpolation's noise can make it far too light.", "The remaining notes are on the crystal's structure and ground state.", "The gap in r²SCAN is typically 20 to 30% too narrow, by our tests."], "structure": {"origin_choice": 2, "cell": {"a": 3.778, "c": 15.689}, "sites": [["Sr", "2c", 0.25, 0.25, 0.0967], ["Sr", "2c", 0.25, 0.25, 0.3966], ["Ti", "2c", 0.25, 0.25, 0.7371], ["O", "2c", 0.25, 0.25, 0.8483], ["O", "4f", 0.75, 0.25, 0.2948], ["F", "2a", 0.75, 0.25, 0], ["F", "2c", 0.25, 0.25, 0.5566]], "relaxed_in": "r²SCAN", "starting_structure": "a calculated one from the Materials Cloud three-dimensional crystals database, as copied in the data set Massive Atomic Diversity"}, "values": {"electron_mass_mₑ": 0.94, "electron_masses_by_direction_mₑ": {"in the ab plane": 0.62, "along c": "over 50"}, "electron_density_of_states_mass_mₑ": 2.2, "effective_density_of_conduction_states_at_300_K_per_cm3": 8.3e+19, "conduction_bottom_at": "Γ", "distance_to_the_next_conduction_band_eV": 0.0, "hole_mass_mₑ": 1.5, "hole_masses_by_direction_mₑ": {"in the ab plane": 1.0, "along c": "over 50"}, "hole_density_of_states_mass_mₑ": 3.1, "effective_density_of_valence_states_at_300_K_per_cm3": 1.4e+20, "valence_top_at": "A", "distance_to_the_next_valence_band_eV": 0.0}, "ground_state": {"method": "r²SCAN", "program": "dft", "energy_above_hull_meV_per_atom": 75, "magnetic_order": "none"}, "notes_on_the_results": {"notes": ["Electrons, whose edge lies at Γ: 0.62 mₑ in the ab plane and over 91000 along c, with a harmonic mean of 0.94. Their density-of-states mass, with all bands and valleys, is 2.21 mₑ. Two bands meet at the edge.", "Holes, whose edge lies at A: 1.00 mₑ in the ab plane and over 55000 along c, with a harmonic mean of 1.50. Their density-of-states mass, with all bands and valleys, is 3.09 mₑ. Two bands meet at the edge."]}, "run_times": {"this_property": ["r²SCAN single point with band energies, 2 runs (16 atoms, 36 k-points): 3 s (bands at 2 k-points) and 8 s (bands at 40 k-points) on 4 vCPUs (AMD EPYC).", "r²SCAN single point with band energies, 4 runs (16 atoms, 36 k-points): from 5 s (bands at 87 k-points) to 14 s (bands at 320 k-points) on 16 vCPUs (AMD EPYC), summing to 39 s.", "BoltzTraP2, band interpolation and Boltzmann transport (16 atoms, 4 bands, 219 irreducible k-points): 3 s on 4 vCPUs (AMD EPYC).", "Together these used 11 vCPU-minutes."]}}